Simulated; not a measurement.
{"material": "amorphous B₅₂Si₂₂Al₁₆Zn₁₀ oxide", "nominal_atomic_percent": {"Al": 6.25, "B": 20.31, "O": 60.94, "Si": 8.59, "Zn": 3.91}, "how_its_cells_were_made": "The learned potential PET-MAD-S 1.6 cooled 6 melts of about 99 atoms (starting temperature 3400 to 4200 K) at 95 to 120 K/ps, with its pressure corrected to DFT's, to 45% of their starting temperature, and then to 300 K in a few ps. VASP, in r²SCAN+rVV10 without spin, then relaxed each glass's atoms and volume at 0 K. Springs kept the hot anions from pairing. So fast a quench leaves more disorder than a real glass has, and the composition may really crystallise or unmix.", "cell": "Number 4 of 6. One cell's values scatter about the glass's.", "atoms_in_the_cell": {"Al": 7, "B": 21, "O": 62, "Si": 8, "Zn": 4}, "structure": {"method": "A learned potential's quench, last relaxed in r²SCAN+rVV10 by our DFT code.", "cubic_cell_side_angstrom": 10.837, "positions_angstrom": {"Al": [[6.21, 4.08, 4.16], [1.09, 5.98, 2.71], [10.81, 8.03, 1.14], [9.6, 5.03, 1.23], [4.72, 1.03, 1.84], [8.2, 9.47, 2.49], [5.02, 7.77, 10.16]], "B": [[0.92, 10.53, 5.62], [4.62, 4.05, 2.04], [8.71, 7.43, 5.84], [5.24, 3.06, 7.42], [10.08, 7.83, 3.77], [7.27, 0.21, 0.34], [2.57, 0.63, 4.11], [3.31, 0.59, 10.44], [3.35, 4.37, 10.69], [10.47, 2.25, 0.64], [1.92, 2.61, 10.69], [5.61, 9.48, 3.17], [6.09, 0.75, 7.47], [2.26, 4.27, 4.19], [2.69, 7.5, 1.19], [7.04, 6.04, 0.06], [10.49, 1.33, 7.24], [9.61, 1.18, 2.66], [6.52, 6.58, 5.39], [1.87, 5.76, 5.94], [9.57, 6.14, 7.84]], "O": [[0.78, 1.89, 10.79], [9.06, 9.43, 8.39], [5.09, 4.91, 3.03], [2.98, 10.81, 9.26], [7.72, 9.91, 0.91], [7.36, 7.41, 6.1], [6.56, 5.06, 10.0], [9.44, 3.85, 5.41], [2.72, 6.62, 2.25], [2.97, 0.68, 2.81], [5.61, 4.37, 7.59], [1.48, 4.35, 3.13], [3.45, 0.83, 5.17], [4.1, 4.65, 0.95], [4.99, 6.71, 8.65], [5.17, 6.95, 5.28], [9.75, 8.48, 2.53], [6.19, 2.11, 7.64], [3.11, 1.93, 10.57], [7.66, 0.5, 9.87], [10.28, 8.8, 10.59], [2.23, 6.88, 6.68], [6.32, 7.17, 0.25], [5.35, 2.81, 4.96], [9.15, 8.11, 4.73], [9.55, 4.84, 2.97], [0.9, 4.93, 6.3], [0.11, 6.26, 1.24], [3.51, 7.55, 0.15], [8.19, 5.82, 0.71], [8.73, 0.23, 3.17], [0.7, 8.44, 8.3], [3.9, 4.53, 9.47], [1.27, 0.28, 4.43], [9.55, 6.87, 8.98], [4.77, 2.73, 2.22], [9.93, 1.16, 1.35], [4.44, 8.76, 2.98], [7.22, 0.02, 7.36], [9.69, 4.78, 7.87], [9.94, 3.46, 0.61], [2.68, 3.1, 4.69], [3.95, 2.75, 7.04], [0.35, 7.09, 3.86], [6.46, 1.12, 1.01], [6.8, 8.85, 3.33], [5.54, 0.04, 3.14], [5.17, 9.29, 9.36], [4.86, 0.15, 7.39], [6.98, 5.43, 4.9], [3.28, 8.88, 7.55], [0.21, 2.56, 7.04], [0.13, 0.23, 6.59], [7.6, 3.12, 3.57], [2.03, 3.97, 10.79], [9.48, 1.2, 8.13], [1.36, 9.24, 5.81], [9.62, 6.81, 6.63], [10.0, 2.21, 3.47], [1.69, 8.51, 1.34], [2.66, 5.48, 4.86], [3.96, 10.79, 0.62]], "Si": [[10.09, 8.42, 9.07], [4.12, 10.01, 8.43], [1.75, 8.4, 7.11], [10.45, 4.01, 6.65], [5.33, 5.14, 8.98], [9.19, 3.56, 3.84], [3.89, 2.36, 5.47], [8.37, 0.06, 8.5]], "Zn": [[7.07, 1.33, 2.97], [2.96, 9.75, 2.08], [4.39, 7.26, 6.93], [4.42, 6.79, 3.39]]}}, "density": {"method": "The volume that VASP's r²SCAN+rVV10 gave after the learned potential's quench.", "known_error": "It was 4% from the measured density (root mean square) in 45 oxide glasses and dense films.", "g_per_cm3": 2.47}, "thermal_conductivity": {"method": "Calculated by the harmonic theory of Allen and Feldman, in r²SCAN+rVV10 without spin, by our plane-wave PAW DFT code. That relaxed the cell's atoms again at its volume, to 0.003 eV/Å, and found its force constants by perturbation theory, at 500 eV and Γ. They were interpolated to 4×4×4 wavevectors, with the long-ranged forces of the Born charges. A mode's diffusivity sums its couplings to the others by the heat flux, and we gave that sum's delta function a Gaussian's standard deviation of 1.7 meV, which is four spacings of the lower half of the modes. The modes have Bose–Einstein statistics, and the structure is frozen at every temperature. Anharmonicity, the long free paths of sound waves, any electrons' heat and a film's interfaces are left out.", "known_error": "It usually reads low, and it failed its check on films. For about 55 bulk oxide glasses at room temperature, it gave a median 0.8 of the measured value, and 0.65 to 1.1 for eight in ten. About a quarter of those were measured as diffusivities, which we multiplied by our own heat capacities. For 19 oxide and nitride films the median was 0.8 too, but that range was 0.5 to 1.6, and it predicted the changes between one laboratory's films no better than assuming none. In–Zn and In–Ga–Zn oxides read 0.45 to 0.75, and no oxide of Hf or Zr could be checked. Other temperatures are nearly unchecked, and the cold values can be much lower still, as Si₃N₄'s was at 100 K.", "at_300_k_w_per_m_k": 0.689, "along_x_y_and_z_at_300_k_w_per_m_k": [0.711, 0.785, 0.572], "by_temperature_w_per_m_k": {"100 K": 0.362, "150 K": 0.484, "200 K": 0.572, "250 K": 0.638, "300 K": 0.689, "400 K": 0.764, "500 K": 0.816, "600 K": 0.852}}, "dielectric_response": {"method": "Perturbation theory in r²SCAN+rVV10 by our DFT code, on a shifted 2×2×2 mesh, with the ions' part from the harmonic modes at Γ. One soft mode can dominate that part in a cell.", "known_error": "These weren't themselves checked against measurements. In 356 oxide cells both constants were a median 2% above those of a method in VASP, whose static constant erred by about 25% against measured oxides. That one was 1.6 to 1.8 times too high for five of nine films with much La or Zr, and only 0.4 to 0.6 of the four highest measured constants, those of Nb₂O₅, SrTa₂O₆, LaLuO₃ and a bismuth borate.", "electronic_dielectric_constant": 2.37, "static_dielectric_constant": 4.92, "mean_born_charges_e": {"Al": 2.74, "B": 2.2, "O": -1.61, "Si": 3.27, "Zn": 2.04}}, "run_times": ["r²SCAN+rVV10 relaxation, perturbation theory with a field and Allen–Feldman sums in our DFT code (102 atoms): 497 s on 16 vCPUs (AMD EPYC)."]}